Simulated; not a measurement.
{"formula": "La3Ga2Al3", "space_group": "Cmcm", "property": "relaxed structure and formation energy", "method": {"name": "r²SCAN", "program": "dft", "known_error": "On alloys and other crystals with few anions or none in our tests, it missed measured formation enthalpies by 0.05 eV per atom and volumes by 1.5% on average. Its competing phases and elements may have used any of our builds. Put on one zero, their energies agreed within 0.13 meV per atom in nine of ten, but about one magnetic run in fifty ended in another state."}, "notes": ["A learned potential took the relaxation's first steps, and DFT finished it. No distortion of lower symmetry was looked for, except any that an order of spins or orbitals brings, so the crystal may be unstable against one.", "The hull is built from a list of measured and predicted phases of these elements, in the same method. Most of those were relaxed by a learned potential and then loosely by DFT, which in a few left the potential's cell as it was.", "The states at the Fermi level are averaged over about 0.1 eV.", "A label such as La1 counts that element's sites, in the structure's order.", "The formation energy is relative to double hcp La, α-Ga and fcc Al.", "Our list of phases has no other structure of this formula, so none was compared."], "values": {"formation_energy_eV_per_atom": -0.594, "energy_above_hull_meV_per_atom": 41, "cohesive_energy_eV_per_atom": 4.13, "band_gap_eV": 0.0, "states_at_fermi_level_per_eV_per_atom": 0.6, "unenhanced_sommerfeld_coefficient_mJ_per_K2_per_mol_of_atoms": 1.41, "density_g_per_cm3": 5.08, "volume_Å3_per_atom": 26.03, "magnetic_order": "none", "dimensions_of_bonding": 3, "is_polar": false, "nearest_neighbours_Å": {"Ga–Al": 2.53, "La–Al": 3.19, "La–Ga": 3.25}, "neighbours": {"La1": "5 Al (2 at 3.19, 1 at 3.29 and 2 at 3.40 Å), 4 Ga at 3.25 Å and 4 La at 4.11 Å", "La2": "4 Ga (2 at 3.27, 1 at 3.44 and 1 at 3.51 Å), 7 Al (1 at 3.32, 2 at 3.36 and 4 at 3.47 Å) and 2 La at 4.11 Å", "Ga": "3 Al (2 at 2.53 and 1 at 2.64 Å) and 6 La at 3.25 to 3.51 Å", "Al1": "2 Ga at 2.64 Å (110° apart) and 7 La (1 at 3.29, 2 at 3.40 and 4 at 3.47 Å)", "Al2": "2 Ga at 2.53 Å, 1 Al at 2.53 Å and 6 La at 3.19 to 3.47 Å"}, "lowest_mixture_of_other_formulas": [{"formula": "LaGaAl", "space_group": "P-6m2", "share_of_atoms": 0.75, "formation_energy_eV_per_atom": -0.691, "structure_is_by_analogy": true}, {"formula": "LaAl", "space_group": "Cmcm", "share_of_atoms": 0.25, "formation_energy_eV_per_atom": -0.466, "structure_is_from": "the Materials Project"}], "energy_above_that_mixture_meV_per_atom": 41}, "structure": {"cell": {"a": 4.314, "b": 11.82, "c": 16.337}, "sites": [["La", "4c", 0, 0.0521, 0.25], ["La", "8f", 0, 0.351, 0.0931], ["Ga", "8f", 0, 0.3542, 0.6176], ["Al", "4c", 0, 0.774, 0.25], ["Al", "8f", 0, 0.0748, 0.0554]], "relaxed_in": "r²SCAN", "before_relaxation": {"source": "a calculated one from the Alexandria database", "space_group": "Cmcm", "cell": {"a": 4.335, "b": 11.767, "c": 16.276}, "sites": [["La", "4c", 0, 0.0562, 0.25], ["La", "8f", 0, 0.354, 0.0936], ["Ga", "8f", 0, 0.3508, 0.6173], ["Al", "4c", 0, 0.7793, 0.25], ["Al", "8f", 0, 0.0777, 0.0539]]}}, "notes_on_the_results": {"notes": ["No lower state came from starting with parallel or opposed spins. The relaxation ended with a net 0.21 μB in its cell of 16 atoms, which counts as only a trace, so the final run had no spin."]}, "run_times": {"relaxation_and_ground_state": ["The learned potential PET-MAD, first guess at the structure, which DFT may not use (16 atoms): 11 s on 4 vCPUs (AMD EPYC).", "r²SCAN single point, 2 runs (16 atoms): 17 s (96 k-points, light settings) and 34 s (24 k-points, spin-polarised) on 4 vCPUs (AMD EPYC).", "r²SCAN single point, 9 runs: from 14 s (16 atoms, 216 k-points) to 35 s (16 atoms, 96 k-points, spin-polarised, light settings) on 16 vCPUs, summing to 3.6 min.", "r²SCAN relaxation, 2 runs (16 atoms, 120 k-points, spin-polarised, 6 steps): 1.7 to 1.9 min each on 16 vCPUs (AMD EPYC).", "r²SCAN single point with band energies (16 atoms, 120 k-points, bands at 112 k-points): 26 s on 16 vCPUs (AMD EPYC).", "Together these used 2.1 vCPU-hours."]}}